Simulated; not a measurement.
{"compound": "In2(C4H7O3)2(Me)4", "formula": "C12H26In2O6", "g_per_mol": 496.0, "ligands_with_charges_guessed_from_their_bond_lengths": {"C4H7O3": "COC(=O)C(C)[O-], bound by 1 O to 2 metal atoms", "Me": "[CH3-], bound by 1 C"}, "crystal": "The start is a measured structure (at 120 K, Horeglad et al., 2016, doi:10.1039/C5PY02005K; COD 1542284). As it's used here, it's in P2_1/c and is made of molecules, with 2 C12H26In2O6 in a primitive cell.", "method": "Plane-wave PAW DFT in VASP 6.6.1, at 520 eV, without spin–orbit coupling. rev-vdW-DF2 relaxed the crystal, with its cell and in its starting symmetry unless a mode at Γ proved clearly unstable, and the free molecule. r²SCAN-D4, r²SCAN+rVV10 and, in all but the dearest crystals, PBE0-D4 are single points on those structures. The compound is taken to stay this crystal and to evaporate whole: melting, other crystal forms, the loss of a ligand and decomposition weren't calculated, so a value doesn't show that it can be sublimed. Each molecule is in a cube that keeps it over 9 Å from its images, with a dipole correction. The crystal's k-mesh is 2×2×2 for its energies, in a primitive cell of 8.2×8.4×12.9 Å. PBE0's exact exchange is cut off at 7 Å in both phases. No other size of molecule was tried in the vapour. Every method shares rev-vdW-DF2's harmonic vibrations. The crystal has no thermal expansion or disorder, which overstates the entropy of sublimation and the pressure. The gas is ideal, with one conformer and any mirror image. Above its melting point the real pressure is the liquid's, which is lower. The vibrations come from finite differences, of 0.007 Å in the gas and 0.007 Å in the crystal, in a cell of 184 atoms at one k-point, with Phonopy and no dipole–dipole correction. Imaginary modes count as real, and none as under 8 cm⁻¹. By our own approximation, each group that can turn has a weak further spring, so that its entropy tends to a free rotor's and doesn't grow without limit.", "known_errors": ["In a check against measurements, rev-vdW-DF2 met our marks for enthalpies and temperatures, but missed our mark for changes between like compounds. They're mostly halides, carbonyls, cyclopentadienyls and β-diketonates, with no amide or alkoxide. Some vibrations, single points and gases' shapes were redone after its first scores.", "On 69 measured crystals the enthalpy's mean error was 13% in rev-vdW-DF2, 13% in r²SCAN-D4, 19% in r²SCAN+rVV10 and 11% in PBE0-D4, with biases of +8%, +3%, +17% and +3%. Part of that is the measurements', as two of one compound differ by 13% on average, in the 39 that have several. In rev-vdW-DF2 the change between 92 like pairs was off by 14 kJ/mol (81% of its mean size), with the right sign in 40 of the 53 changes of 10 kJ/mol or more.", "On 29, the kelvins at which a measured pressure is reached were off by 8%, 12%, 8% and 12%, in that order of methods, and the pressures by a mean 1.0, 1.6, 1.0 and 1.7 powers of ten. For the 16 metal-organics, hypothetical packings included, log10 of the calculated pressure over the measured one averaged +1.2, +1.9, +0.1 and +2.4, and 9 M(acac)3's entropies of sublimation were 12 to 20% too high, which r²SCAN+rVV10's high enthalpies offset.", "Hypothetical packings were off by 24% in 25 enthalpies and 15% in 6 temperatures, in rev-vdW-DF2. The worst temperature, ZrBr4's, was off by -44%.", "A second DFT program, our DFT code, repeated 44 early crystals' static energies on the same structures. It differed by a mean 1.5% in r²SCAN+rVV10, but was always lower in rev-vdW-DF2: by 4 to 7% for compounds with carbon, and by up to 18% for halides.", "In small crystals, 680 eV (six tested) or finer grids (five) moved the static energies by 0.6% at most. Another 3 Å on the least vacuum and the mesh's least repeat (eleven) moved them by up to 0.3%, or 2% in SbI3. A larger cell for the vibrations moved six crystals' entropies by up to 1.6%, and their lowest optical modes by up to 7%, but in 39 whose first cell had forces of over 0.04 eV/Å it moved the entropy by up to 6%, and in 17 of those a low mode by 10 to 58%. ", "For a random 30 early molecules of over 35 atoms, a longer search of the gas's shapes, from another seed, gained at most 0.6 kJ/mol (0.3% of the static energy). "], "spin": {"net_unpaired_electrons": "0", "about": "No other spin of the crystal's own molecule was calculated. The monomer's spin was chosen separately."}, "sublimation": [{"change": "In2(C4H7O3)2(Me)4, crystal → In2(C4H7O3)2(Me)4, gas", "static_energy_kJ_per_mol": {"rev-vdW-DF2": 137.9, "r²SCAN-D4": 130.1, "r²SCAN+rVV10": 147.6, "PBE0-D4": 126.7, "range": "20.9 kJ/mol, 15% of their mean size"}, "enthalpy_at_298_K_kJ_per_mol": {"rev-vdW-DF2": 130.9, "r²SCAN-D4": 123.0, "r²SCAN+rVV10": 140.6, "PBE0-D4": 119.6, "range": "21.0 kJ/mol, 16% of their mean size"}, "entropy_at_298_K_and_1_bar_J_per_mol_K": 294, "zero_point_change_kJ_per_mol": -7.9}, {"change": "1/2 In2(C4H7O3)2(Me)4, crystal → InC6H13O3 (the monomer), gas", "static_energy_kJ_per_mol": {"rev-vdW-DF2": 138.5, "r²SCAN-D4": 141.2, "r²SCAN+rVV10": 152.1, "PBE0-D4": 136.8, "range": "15.3 kJ/mol, 11% of their mean size"}, "enthalpy_at_298_K_kJ_per_mol": {"rev-vdW-DF2": 131.6, "r²SCAN-D4": 134.4, "r²SCAN+rVV10": 145.2, "PBE0-D4": 129.9, "range": "15.3 kJ/mol, 11% of their mean size"}, "entropy_at_298_K_and_1_bar_J_per_mol_K": 232, "zero_point_change_kJ_per_mol": -5.5}], "vapour_pressure_over_the_crystal": {"°C": [25, 50, 100, 150], "log10_Pa": {"r²SCAN-D4": [-1.2, 0.5, 3.1, 5.1], "r²SCAN+rVV10": [-4.3, -2.4, 0.7, 2.9], "PBE0-D4": [-0.6, 1.0, 3.6, 5.5]}, "K_at_which_it_is_133_Pa_(1_Torr)": {"rev-vdW-DF2": 375, "r²SCAN-D4": 353, "r²SCAN+rVV10": 404, "PBE0-D4": 343, "range": "61 K, 17% of their mean size"}, "share_of_the_molecules_there": {"In2(C4H7O3)2(Me)4": {"rev-vdW-DF2": 1.0, "r²SCAN-D4": 1.0, "r²SCAN+rVV10": 1.0, "PBE0-D4": 1.0}, "InC6H13O3 (the monomer)": {"rev-vdW-DF2": 0.00044, "r²SCAN-D4": 1.2e-05, "r²SCAN+rVV10": 0.00014, "PBE0-D4": 1.5e-05}}}, "parts_of_the_first_static_energy_kJ_per_mol": {"parting_the_rigid_molecules_in_rev-vdW-DF2": 143.7, "their_relaxing_in_the_gas_in_rev-vdW-DF2": -5.8, "the_D4_term_of_r²SCAN-D4": 74.6, "the_D4_term_of_PBE0-D4": 127.7}, "in_rev-vdW-DF2": {"mean_bonds_Å": {"measured": {"In–O": 2.187, "In–C": 2.139}, "relaxed_crystal": {"In–O": 2.234, "In–C": 2.162}, "gas": {"In–O": 2.237, "In–C": 2.162}}, "crystal": {"stability": "In its first symmetry it had an imaginary mode at Γ, so it was pushed along that and relaxed again. That lowered it by 1.0 kJ/mol, and every value is of this lower form, of which the measured one may be an average.", "density_g_per_cm3": 1.834, "short_contacts_between_molecules_Å": {"O···H": 2.43, "C···H": 2.73, "H···H": 2.21, "In···C": 4.0}, "lowest_optical_modes_at_Γ_cm-1": "27 29 34 37 40 41 47 54 57 61 65 67", "space_group": "P2_1", "hall_symbol": "P 2yb", "cell_Å_and_degrees": [8.247, 8.44, 12.915, 90.0, 92.543, 90.0], "fractional_sites": "In 0.0817 0.3722 0.1584; In 0.9134 0.6229 0.3452; O 0.3667 0.4859 0.1285; O 0.6303 0.5157 0.3755; O 0.4733 0.7323 0.1231; O 0.5174 0.2729 0.3868; O 0.1439 0.5730 0.2626; O 0.8561 0.4141 0.2480; C 0.3668 0.6260 0.1558; C 0.6267 0.3741 0.3517; C 0.5968 0.6715 0.0561; C 0.3948 0.3414 0.4517; C 0.3269 0.7840 0.3192; C 0.6619 0.2138 0.1893; C 0.2432 0.6956 0.2278; C 0.7489 0.2975 0.2814; C 0.9985 0.4846 0.0148; C 0.1768 0.1522 0.2206; C 0.9937 0.5337 0.4963; C 0.8244 0.8331 0.2665; H 0.5394 0.6029 0.9922; H 0.6819 0.5963 0.1020; H 0.6571 0.7770 0.0268; H 0.4532 0.4144 0.5132; H 0.3106 0.4138 0.4031; H 0.3334 0.2394 0.4847; H 0.2335 0.8350 0.3677; H 0.4025 0.8817 0.2922; H 0.4029 0.7014 0.3660; H 0.7532 0.1570 0.1419; H 0.5790 0.1215 0.2156; H 0.5925 0.3007 0.1419; H 0.1723 0.7833 0.1796; H 0.8135 0.2064 0.3304; H 0.8827 0.4328 0.9859; H 0.0879 0.4735 0.9545; H 0.9793 0.6114 0.0306; H 0.2400 0.1735 0.2959; H 0.2636 0.1024 0.1672; H 0.0783 0.0665 0.2299; H 0.1193 0.5728 0.5139; H 0.9166 0.5731 0.5586; H 0.9922 0.4032 0.4929; H 0.6912 0.8313 0.2624; H 0.8669 0.9397 0.3082; H 0.8685 0.8356 0.1874"}, "gas": {"In2(C4H7O3)2(Me)4": {"search": "The learned potential OrbMol-v2 relaxed 40 shaken starts, with any groups turned, and no other isomer tried. DFT relaxed the shape that it has in the crystal's start, and the potential's lowest. They ended within 0.3 kJ/mol.", "ligand_atoms_at_bonding_distance": "In has 2 C and 2 O (×2)", "dipole_D": 0.0, "symmetry_within_0.3_Å": {"symmetry_number": 1}, "lowest_modes_cm-1": "16 21 28 31 34 48 56 58 61 61 69 78", "structure_Å": "In -0.120 1.780 -0.133; In 0.120 -1.780 0.133; O 1.788 2.723 1.312; O -1.788 -2.723 -1.312; O 3.008 2.082 3.103; O -3.008 -2.082 -3.103; O 1.118 0.173 0.727; O -1.118 -0.173 -0.727; C 2.220 1.834 2.043; C -2.220 -1.834 -2.043; C 3.310 3.480 3.347; C -3.310 -3.480 -3.347; C 3.203 -0.469 1.780; C -3.203 0.469 -1.780; C 1.907 0.350 1.863; C -1.907 -0.350 -1.863; C -1.495 2.434 1.403; C 0.760 2.311 -2.034; C 1.495 -2.434 -1.403; C -0.760 -2.311 2.034; H 3.840 3.907 2.485; H 3.942 3.487 4.239; H 2.381 4.041 3.518; H -2.381 -4.041 -3.518; H -3.840 -3.907 -2.485; H -3.942 -3.487 -4.239; H 2.950 -1.536 1.694; H 3.829 -0.327 2.672; H 3.771 -0.177 0.884; H -2.950 1.536 -1.694; H -3.829 0.327 -2.672; H -3.771 0.177 -0.884; H 1.365 0.052 2.792; H -1.365 -0.052 -2.792; H -2.521 2.485 1.012; H -1.210 3.419 1.797; H -1.470 1.697 2.219; H 1.399 1.475 -2.352; H 1.375 3.215 -1.932; H -0.006 2.489 -2.802; H 2.521 -2.485 -1.012; H 1.210 -3.419 -1.797; H 1.470 -1.697 -2.219; H -1.399 -1.475 2.352; H -1.375 -3.215 1.932; H 0.006 -2.489 2.802"}, "InC6H13O3 (the monomer)": {"search": "The learned potential OrbMol-v2 relaxed 40 shaken starts, with its groups turned and its ligands swung about the metal. DFT relaxed the shape that it has in the crystal's start, and the potential's lowest. The second ended lower, by 1.6 kJ/mol.", "net_unpaired_electrons": 0, "ligand_atoms_at_bonding_distance": "In has 2 C and 2 O", "dipole_D": 3.48, "symmetry_within_0.3_Å": {"symmetry_number": 1, "is_chiral": true}, "lowest_modes_cm-1": "22 41 46 56 95 100 108 122 126 139 160 223", "structure_Å": "In -0.639 0.430 -0.893; O 1.405 0.143 0.287; O 2.112 -0.703 2.250; O -1.219 -0.174 1.040; C 1.152 -0.405 1.372; C 3.472 -0.379 1.855; C -0.924 2.568 -0.989; C -0.510 -1.277 -2.223; C -0.347 -2.356 1.710; C -0.257 -0.815 1.798; H 3.561 0.700 1.671; H 3.740 -0.931 0.945; H 4.096 -0.686 2.699; H -1.784 2.828 -0.357; H -1.096 2.923 -2.012; H -0.028 3.056 -0.582; H 0.424 -1.817 -2.011; H -0.521 -0.980 -3.279; H -1.359 -1.946 -2.026; H -1.360 -2.651 2.014; H 0.387 -2.851 2.366; H -0.188 -2.687 0.672; H -0.346 -0.531 2.871"}}}, "run_times": ["r²SCAN single point on a molecule, to choose its spin, in VASP, 2 runs (23 to 46 atoms): 42 to 103 s each on 16 vCPUs (AMD EPYC).", "rev-vdW-DF2 relaxation of a crystal and its cell in VASP, 2 runs (92 atoms): 726 to 772 s each on 16 vCPUs (AMD EPYC).", "rev-vdW-DF2 force constants of a crystal by finite differences in VASP, 8 runs (184 atoms): 4,188 to 9,162 s each on 16 vCPUs (AMD EPYC, Intel Xeon).", "phonons and free energies from the force constants, in Phonopy, 2 runs (92 atoms): 4 to 5 s each on 4 vCPUs (AMD EPYC).", "single points on a crystal, up to r²SCAN+rVV10, in VASP (92 atoms): 553 s on 16 vCPUs (Intel Xeon).", "single points on a crystal, up to PBE0, in VASP (92 atoms): 1,514 s on 16 vCPUs (AMD EPYC).", "rev-vdW-DF2 single point on a molecule in its crystal's shape, in VASP (46 atoms): 155 s on 16 vCPUs (Intel Xeon).", "a search of a molecule's shapes, with the learned potential OrbMol-v2, 4 runs (23 to 46 atoms): 43 to 223 s each on 8 vCPUs (AMD EPYC).", "rev-vdW-DF2 relaxation of a molecule in VASP, 4 runs (23 to 46 atoms): 529 to 975 s each on 16 vCPUs (AMD EPYC, Intel Xeon).", "rev-vdW-DF2 force constants of a molecule by finite differences in VASP, 7 runs (23 to 46 atoms): 1,785 to 3,078 s each on 16 vCPUs (AMD EPYC, Intel Xeon).", "single points on a molecule, up to r²SCAN+rVV10, in VASP, 2 runs (23 to 46 atoms): 259 to 582 s each on 16 vCPUs (AMD EPYC).", "single points on a molecule, up to PBE0, in VASP, 2 runs (23 to 46 atoms): 85 to 410 s each on 16 vCPUs (AMD EPYC)."]}